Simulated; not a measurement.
{"formula": "BaRuF6", "space_group": "P-1", "property": "orbital make-up of the electronic states", "method": {"name": "r²SCAN, with Löwdin's projections of the states", "program": "our DFT code", "known_error": "In our tests on 61 crystals, our DFT code and VASP agreed within 0.05 eV on a centre and 1 point on a share nine times in ten, but another choice of orbitals often changes a share by 10 to 60% of itself, and typically moves a centre by 0.1 eV, or by 0.3 for an early metal's d and 0.7 for a metal's p."}, "notes": ["Our DFT code projects the states on free atoms' orbitals, made orthogonal by Löwdin's method, and our own script averages over energy, so counts and shares are approximate.", "A shell's centre is the mean energy of the middle 80% of its filled states, over all its element's atoms, and its marks are the means around their 10% and 90% points. Its count includes its share of the bonds, so a formally empty shell has one too.", "What a shell has below the lowest energy that is counted, as in the 2s bands of N, O and F, is left out, so its count can be short.", "Energies are from the valence-band top, and states are counted down to −12 eV, or −17 for Ba 5p. A shell may have gaps between its marks, so its centre is a mean and needn't be a level. Weight in a distant band can pull a mark far out, and the centre too.", "The shares of the highest filled and the lowest empty state are means over any states that are degenerate with them. Those within 0.3 eV can differ, since a flatter band nearby can outweigh that state.", "The rest of the states lies in shells that aren't named, such as most elements' outer s, or in no orbital, as between the atoms. Most metals' empty p shells aren't projected on, so their neighbours' counts and shares take in part of that weight.", "The empty d shell of Ba is projected on for the shares, and not for the counts.", "The d shell of Ba is wide enough to take in part of the neighbours' states, so its weight in the filled states can be too high.", "These states are calculated without spin–orbit coupling, which would split Ba 5p.", "The remaining notes are on the crystal's structure and ground state.", "r²SCAN can choose the wrong magnetic order, or give one to a crystal that really has none."], "caution": "The crystal's structure or ground state is in some doubt; see the notes after the results.", "structure": {"cell": {"a": 4.824, "b": 4.858, "c": 5.02, "alpha": 97.83, "beta": 98.12, "gamma": 98.01}, "sites": [["Ba", "1a", 0, 0, 0], ["Ru", "1h", 0.5, 0.5, 0.5], ["F", "2i", 0.1774, 0.272, 0.5731], ["F", "2i", 0.2637, 0.5683, 0.1764], ["F", "2i", 0.429, 0.8266, 0.7348]], "relaxed_in": "r²SCAN", "starting_structure": "a calculated one from the Alexandria database"}, "values": {"filled_shells": {"Ba 5p": {"electrons_per_atom": 6.0, "centre_eV": -11.49, "lower_mark_eV": -11.6, "upper_mark_eV": -10.4}, "Ru 4d": {"electrons_per_atom": 5.6, "centre_eV": -4.08, "lower_mark_eV": -7.2, "upper_mark_eV": -0.3}, "F 2p": {"electrons_per_atom": 5.6, "centre_eV": -4.78, "lower_mark_eV": -6.7, "upper_mark_eV": -3.3}}, "shares_within_0.3_eV_of_the_valence_band_top_percent": {"Ru 4d": 72, "F 2p": 26, "Ba 5d": 1, "the rest": 2}, "shares_within_0.3_eV_of_the_conduction_band_bottom_percent": {"Ru 4d": 76, "F 2p": 22, "Ba 5d": 1, "the rest": 1}, "shares_of_the_highest_filled_state_percent": {"Ru 4d": 70, "F 2p": 28, "the rest": 2}, "shares_of_the_lowest_empty_state_percent": {"Ru 4d": 78, "F 2p": 18, "Ba 5d": 3, "the rest": 1}, "other_spins_edge_below_the_valence_band_top_eV": 0.72, "other_spins_edge_above_the_conduction_band_bottom_eV": 1.87, "top_and_bottom_have_opposite_spins": false}, "ground_state": {"method": "r²SCAN", "program": "our DFT code", "energy_above_hull_meV_per_atom": 0, "magnetic_order": "ferromagnetic", "kind_of_order_is_decided_in_this_method": false}, "notes_on_the_results": {"notes": ["The highest energy at which Ba 5p holds most of the states is −11.34 eV, and the next band begins 3.55 eV above that.", "The remaining notes are on the crystal's structure and ground state.", "The crystal's relaxation began in space group R-3 with 8 atoms in the primitive cell, and didn't keep that symmetry.", "The magnetic order is undecided, since the lowest states are too close to rank with confidence.", "Without a U, the gap in r²SCAN of a compound with moments on an open d shell can be several times too narrow.", "The ground state leaves out spin–orbit coupling, which is strong on Ru, and can change or remove the moments, and with them the order and any gap."]}, "run_times": {"this_property": ["Our DFT code, r²SCAN single point with density of states, 2 runs (8 atoms, 6×6×6 k-mesh, 12×12×12 k-mesh for the density of states, spin-polarised): 47 to 55 s each on 16 vCPUs (AMD EPYC).", "Of these, the runs added for the analysis of the shells (methods run: r²SCAN) used 15 vCPU-minutes.", "Of these, the runs added for the analysis of the band edges (methods run: r²SCAN) used 13 vCPU-minutes.", "A calculation may also rest on runs that weren't added for it."]}}